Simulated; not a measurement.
{"formula": "AgCu2PS4", "space_group": "I-42m", "property": "electric field gradients and quadrupole couplings", "method": {"name": "r²SCAN", "program": "dft", "known_error": "In our tests on 74 crystals, 83 quadrupole couplings of various elements lay typically 10% from the measured ones, and within 25% four times in five, though small ones can be far off."}, "notes": ["The gradients are for atoms at rest. Vzz is the tensor's principal value of largest size. A coupling is the size of eQVzz/h, for the isotope's tabulated quadrupole moment Q (Stone, IAEA, INDC(NDS)-0833, 2021).", "The remaining notes are on the crystal's structure and ground state.", "r²SCAN puts Cu's and Ag's filled d levels too high, so such a compound's gap is typically 0.6 to 1.1 eV too narrow, and can close."], "structure": {"cell": {"a": 5.503, "c": 9.73}, "sites": [["Ag", "2a", 0, 0, 0], ["Cu", "4d", 0, 0.5, 0.25], ["P", "2b", 0, 0, 0.5], ["S", "8i", 0.2139, 0.2139, 0.3722]], "relaxed_in": "r²SCAN", "starting_structure": "a calculated one from the Alexandria database"}, "values": {"sites": {"Ag": {"Vzz_1e21_V_per_m2": 10.1, "asymmetry": 0.0}, "Cu": {"Vzz_1e21_V_per_m2": -0.33, "asymmetry": 0.0, "Vzz_axis": "along c", "isotope": "63Cu", "quadrupole_coupling_size_MHz": 1.78, "highest_NQR_line_MHz": 0.888}, "P": {"Vzz_1e21_V_per_m2": 0.043, "asymmetry": 0.0}, "S": {"Vzz_1e21_V_per_m2": 17.6, "asymmetry": 0.15, "isotope": "33S", "quadrupole_coupling_size_MHz": 29.6, "highest_NQR_line_MHz": 14.8}}}, "ground_state": {"method": "r²SCAN", "program": "dft", "energy_above_hull_meV_per_atom": 0, "magnetic_order": "none"}, "notes_on_the_results": {"notes": ["By Löwdin's projections, Cu's d orbitals hold 9.80 electrons, and dxy + dx²−y² − (dxz + dyz)/2 − dz² is −0.03, with z along the axis of Vzz. These counts move charge from anions to cations, so they compare only between sites with like neighbours, and to about 0.03 electron. A positive imbalance makes Vzz more positive, but uneven p orbitals, which aren't counted, often outweigh it."]}, "run_times": {"this_property": ["r²SCAN single point with electric field gradients (8 atoms, 245 k-points): 11 s on 4 vCPUs (AMD EPYC).", "r²SCAN single point (8 atoms, 245 k-points): 11 s on 4 vCPUs (AMD EPYC).", "Together these used 88 vCPU-seconds."]}}